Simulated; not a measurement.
{"formula": "Zr3OsCu", "space_group": "Cmcm", "property": "plasma frequency and Fermi velocity", "method": {"name": "r²SCAN", "program": "The DFT code and BoltzTraP2 26.3.1", "known_error": "In our tests on 28 metals, its plasma frequencies missed the measured ones by 13% in the median and were mostly too high, most of all in the magnets Fe and FeSn, at 1.7 and 2.6 times the measured."}, "notes": ["BoltzTraP2 interpolated the bands from 192 irreducible k-points. The sums over the Fermi surface are at 300 K, without spin–orbit coupling. The plasma frequency is Drude's, unscreened. All electrons are taken to have one mean free path λ, which isn't calculated. Correlations that make electrons heavier are left out."], "structure": {"cell": {"a": 4.623, "b": 17.308, "c": 4.642}, "sites": [["Zr", "4c", 0, 0.061, 0.25], ["Zr", "4c", 0, 0.2501, 0.25], ["Zr", "4c", 0, 0.4382, 0.25], ["Os", "4c", 0, 0.8427, 0.25], ["Cu", "4c", 0, 0.6555, 0.25]], "relaxed_in": "r²SCAN", "starting_structure": "a calculated one from the Alexandria database"}, "values": {"plasma_frequency_eV": 3.19, "rms_fermi_velocity_1e5_m_per_s": 2.99, "resistivity_times_mean_free_path_1e-16_ohm_m2": 15.5, "lowest_plasma_frequency_eV": 2.6, "highest_plasma_frequency_eV": 3.86, "resistivity_times_mean_free_path_along_best_axis_1e-16_ohm_m2": 10.9, "resistivity_times_mean_free_path_along_worst_axis_1e-16_ohm_m2": 23.6}, "ground_state": {"method": "r²SCAN", "program": "dft", "energy_above_hull_meV_per_atom": 14, "magnetic_order": "none"}, "notes_on_the_results": {"notes": ["The plasma frequency is 3.86 eV along c, 2.98 along a and 2.60 along b, with a root mean square of 3.19. On their own k-mesh, these sums have 0.81 states per eV and atom at the Fermi level.", "The resistivity times λ is 10.9 × 10⁻¹⁶ Ω m² along c, 16.6 along a and 23.6 along b, with a harmonic mean of 15.5."]}, "run_times": {"this_property": ["r²SCAN single point with band energies, 3 runs (10 atoms, 280 k-points): from 6 s (bands at 84 k-points) to 11 s (bands at 320 k-points) on 16 vCPUs (AMD EPYC), summing to 25 s.", "BoltzTraP2, band interpolation and Boltzmann transport, 2 runs (10 atoms, 8 bands): 4 s (192 irreducible k-points) and 5 s (84 irreducible k-points) on 4 vCPUs (AMD EPYC).", "Together these used 7.3 vCPU-minutes."]}}